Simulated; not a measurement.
{"formula": "Na2BaZnSb2", "space_group": "Pmc2_1", "property": "electric field gradients and quadrupole couplings", "method": {"name": "r²SCAN+rVV10", "program": "dft", "known_error": "In our tests on 74 crystals, 83 quadrupole couplings of various elements lay typically 10% from the measured ones, and within 25% four times in five, though small ones can be far off."}, "notes": ["The gradients are for atoms at rest. Vzz is the tensor's principal value of largest size. A coupling is the size of eQVzz/h, for the isotope's tabulated quadrupole moment Q (Stone, IAEA, INDC(NDS)-0833, 2021). A site's number counts its element's sites in the structure's order.", "Spin–orbit coupling is left out, which can move the gradients at and beside Sb. In our tests it moved some heavy elements' by next to nothing, and Bi's in Bi₂Se₃ by over half.", "The remaining notes are on the crystal's structure and ground state.", "The ground state's two gaps alone don't show whether spin–orbit coupling has inverted the bands.", "With spin–orbit coupling a gap in r²SCAN+rVV10 is usually too narrow, unless the bands are inverted, so it needn't be nearer the real one than the gap without."], "caution": "Some of these results are doubtful; see the notes after them.", "values": {"sites": {"Na1": {"Vzz_1e21_V_per_m2": 0.45, "asymmetry": 0.97, "isotope": "23Na", "quadrupole_coupling_size_MHz": 1.14, "highest_NQR_line_MHz": 0.653}, "Na2": {"Vzz_1e21_V_per_m2": 0.23, "asymmetry": 0.1, "isotope": "23Na", "quadrupole_coupling_size_MHz": 0.591, "highest_NQR_line_MHz": 0.296}, "Ba": {"Vzz_1e21_V_per_m2": 5.87, "asymmetry": 0.58, "isotope": "137Ba", "quadrupole_coupling_size_MHz": 33.5, "highest_NQR_line_MHz": 17.7}, "Zn": {"Vzz_1e21_V_per_m2": 3.08, "asymmetry": 0.92, "isotope": "67Zn", "quadrupole_coupling_size_MHz": 9.09, "highest_NQR_line_MHz": 2.44}, "Sb1": {"Vzz_1e21_V_per_m2": -20.4, "asymmetry": 0.98, "isotope": "121Sb", "quadrupole_coupling_size_MHz": 268, "highest_NQR_line_MHz": 71.3}, "Sb2": {"Vzz_1e21_V_per_m2": -25.2, "asymmetry": 0.73, "Vzz_axis": "along a", "isotope": "121Sb", "quadrupole_coupling_size_MHz": 330, "highest_NQR_line_MHz": 91.3}}}, "structure": {"cell": {"a": 4.785, "b": 8.752, "c": 8.418}, "sites": [["Na", "2a", 0, 0.1576, 0], ["Na", "2b", 0.5, 0.0598, 0.3149], ["Ba", "2a", 0, 0.4373, 0.3525], ["Zn", "2b", 0.5, 0.3204, 0.6992], ["Sb", "2a", 0, 0.1648, 0.6386], ["Sb", "2b", 0.5, 0.3707, 0.0637]], "relaxed_in": "r²SCAN+rVV10", "starting_structure": "a calculated one from the Alexandria database"}, "ground_state": {"method": "r²SCAN+rVV10", "program": "dft", "energy_above_hull_meV_per_atom": 33, "magnetic_order": "none"}, "notes_on_the_results": {"notes": ["By Löwdin's projections, Sb1's p orbital along the axis of Vzz holds 1.58 electrons, and the two across it 1.44 each on average; Sb2's p orbital along the axis of Vzz holds 1.48 electrons, and the two across it 1.38 each on average. These counts move charge from anions to cations, so they compare only between sites with like neighbours, and to about 0.03 electron. In our tests an imbalance of under 0.2 electron followed the gradient poorly.", "Where the asymmetry is near 1, Vzz's sign and axis say little.", "The remaining notes are on the crystal's structure and ground state.", "In r²SCAN+rVV10, a gap as narrow as this crystal's is often half the real one, or less."]}, "run_times": {"this_property": ["r²SCAN+rVV10 single point with electric field gradients (12 atoms, 108 k-points): 43 s on 4 vCPUs (Intel Xeon).", "r²SCAN+rVV10 single point (12 atoms, 108 k-points): 59 s on 4 vCPUs (Intel Xeon).", "Together these used 6.8 vCPU-minutes."]}}